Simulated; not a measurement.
{"formula": "SrIn4", "space_group": "I4/mmm", "property": "dilute substitutional solute", "of": {"solute": "Al"}, "method": {"name": "r²SCAN supercell, relaxed in a fixed cell and corrected for its strain", "program": "dft", "known_error": "In pure non-magnetic metals, plain r²SCAN missed 22 measured heats of solution by 0.13 eV on average and up to 0.5, 32 changes of volume by 0.6 Å³ and up to 3.8, with transition metals' the worst, and 18 bindings with a vacancy by 0.07 eV and up to 0.2, and all three heats at saturation were 0.3 to 0.7 eV too high; no compound was checked."}, "notes": ["One atom of Al took the place of one of In or Sr in a supercell of 50 atoms that repeats every 11.0 Å, and the atoms were relaxed in the fixed cell. Each of three unlike sites was calculated.", "An element's sites are numbered in the order in which the structure lists them."], "caution": "Some of these results are doubtful; see the notes after them.", "values": {"replaces": "In", "site": ["In", "4e", 0, 0, 0.3856], "heat_of_solution_from_its_element_eV": 0.16, "chemical_potential_of_the_replaced_atom_for_that_heat_from_its_element_eV": -0.09, "heat_of_solution_at_saturation_eV": 0.16, "change_of_volume_Å3_per_solute_atom": -9.6}, "structure": {"cell": {"a": 4.905, "c": 12.128}, "sites": [["Sr", "2a", 0, 0, 0], ["In", "4d", 0, 0.5, 0.25], ["In", "4e", 0, 0, 0.3856]], "relaxed_in": "r²SCAN", "starting_structure": "a calculated one from the Materials Project"}, "ground_state": {"method": "r²SCAN", "program": "dft", "energy_above_hull_meV_per_atom": 0, "magnetic_order": "none"}, "notes_on_the_results": {"notes": ["Its heat of solution on In2 is 0.16 eV, counted from fcc Al (space group Fm-3m). That is for the growth of the host that favours the solute most, with a chemical potential, counted from the element at 0 K, of −0.09 eV for In, in equilibrium with solid SrIn₂ from the Materials Project. The heat would be 0.26 eV on In1 and 1.22 eV on Sr, in the growth that favours each. So those differences needn't be site preferences. The Al prefers the site of In2 to that of Sr by 1.32 eV where the host is grown poorest in In, and the site of In2 to that of Sr by 1.00 eV where it is poorest in Sr. None of the compounds of Al that were calculated would form first in that growth, so the heat at saturation is the same. The higher the heat at saturation, the less dissolves.", "With the Al on In2, relaxing moves the nearest atoms: 5 In by 0.01 to 0.16 Å inwards. The Al ends 0.12 Å off the site, and as nearest neighbours has 5 In at 2.71 to 2.86 Å. By the cell's stress and the host's bulk modulus, each atom of Al would shrink the crystal by 9.6 Å³, or 33% of a mean atom's volume. The solute is set against the supercell relaxed without it, which lies 0.04 eV under the undistorted crystal. This state has no moments, and no run started with one on the solute.", "On In1 the Al would change the volume by −9.5 Å³, and has 8 In at 2.82 to 3.73 Å. On Sr it would change the volume by −10.1 Å³, ends 1.44 Å off the site, and has 6 In at 2.76 to 3.09 Å.", "No site between the atoms was calculated. Each cell was relaxed again after the Al had been pushed 0.3 Å off its place, so that no symmetry could hold it. That lowered the cell's energy by 0.26 eV for the lone Al on Sr, and the results above are for that form. A lower form may still have been missed. Zero-point motion and the entropy of vibrations are left out."]}, "run_times": {"this_property": ["Choice of a supercell: 3 s on 16 vCPUs (AMD EPYC).", "r²SCAN single point, 11 runs: from 22 s (5 atoms, 1,200 k-points) to 5.6 min (50 atoms, 120 k-points) on 16 vCPUs (AMD EPYC), summing to 39 min.", "r²SCAN relaxation in a fixed cell, 10 runs (50 atoms, 12 k-points): from 45 s (5 steps) to 1.8 min (10 steps) on 16 vCPUs, summing to 10 min.", "Together these used 13 vCPU-hours.", "Its runs, timed or not, include those on the perfect crystal, but not any shared ones behind its elements' energies and its competing phases."]}}